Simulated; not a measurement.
{"formula": "Gd3O4Br", "space_group": "Cmcm", "property": "orbital make-up of the electronic states", "method": {"name": "r²SCAN, with Löwdin's projections of the states", "program": "our DFT code", "known_error": "In our tests on 61 crystals, our DFT code and VASP agreed within 0.05 eV on a centre and 1 point on a share nine times in ten, but another choice of orbitals often changes a share by 10 to 60% of itself, and typically moves a centre by 0.1 eV, or by 0.3 for an early metal's d and 0.7 for a metal's p."}, "notes": ["Our DFT code projects the states on free atoms' orbitals, made orthogonal by Löwdin's method, and our own script averages over energy, so counts and shares are approximate.", "A shell's centre is the mean energy of the middle 80% of its filled states, over all its element's atoms, and its marks are the means around their 10% and 90% points. Its count includes its share of the bonds, so a formally empty shell has one too.", "What a shell has below the lowest energy that is counted, as in the 2s bands of N, O and F, is left out, so its count can be short.", "r²SCAN puts Gd's filled 4f states about 3 eV too high, and its empty ones too low.", "Energies are from the valence-band top, and states are counted down to −12 eV. A shell may have gaps between its marks, so its centre is a mean and needn't be a level. Weight in a distant band can pull a mark far out, and the centre too.", "The shares of the highest filled and the lowest empty state are means over any states that are degenerate with them. Those within 0.3 eV can differ, since a flatter band nearby can outweigh that state.", "The rest of the states lies in shells that aren't named, such as most elements' outer s, or in no orbital, as between the atoms. At the lowest empty state it is so large that the named shells are a poor description. Most metals' empty p shells aren't projected on, so their neighbours' counts and shares take in part of that weight.", "The d shell of Gd is wide enough to take in part of the neighbours' states, so its weight in the filled states can be too high.", "These states are calculated without spin–orbit coupling, which would split Br 4p and Gd 4f.", "The remaining notes are on the crystal's structure and ground state.", "The gap in r²SCAN is typically 20 to 30% too narrow, by our tests.", "r²SCAN can choose the wrong magnetic order, or give one to a crystal that really has none."], "values": {"filled_shells": {"Gd 5d": {"electrons_per_atom": 1.2, "centre_eV": -2.01, "lower_mark_eV": -3.0, "upper_mark_eV": -0.7}, "Gd 4f": {"electrons_per_atom": 7.1, "centre_eV": -2.04, "lower_mark_eV": -2.4, "upper_mark_eV": -1.3}, "O 2p": {"electrons_per_atom": 4.9, "centre_eV": -1.46, "lower_mark_eV": -2.8, "upper_mark_eV": -0.3}, "Br 4p": {"electrons_per_atom": 5.4, "centre_eV": -1.87, "lower_mark_eV": -2.9, "upper_mark_eV": -0.6}}, "shares_within_0.3_eV_of_the_valence_band_top_percent": {"O 2p": 80, "Gd 4f": 11, "Br 4p": 3, "Gd 5d": 3, "the rest": 3}, "shares_within_0.3_eV_of_the_conduction_band_bottom_percent": {"Gd 4f": 55, "Gd 5d": 18, "O 2p": 1, "Br 4p": 1, "the rest": 25}, "shares_of_the_highest_filled_state_percent": {"O 2p": 90, "Gd 4f": 7, "Gd 5d": 1, "the rest": 3}, "shares_of_the_lowest_empty_state_percent": {"Gd 4f": 27, "Gd 5d": 7, "O 2p": 1, "the rest": 65}}, "structure": {"cell": {"a": 4.108, "b": 11.934, "c": 11.815}, "sites": [["Gd", "4c", 0, 0.3807, 0.25], ["Gd", "8f", 0, 0.3168, 0.6025], ["O", "4c", 0, 0.5652, 0.25], ["O", "4c", 0, 0.8053, 0.25], ["O", "8f", 0, 0.2692, 0.09], ["Br", "4a", 0, 0, 0]], "relaxed_in": "r²SCAN", "starting_structure": "a calculated one, made by putting other elements into a structure from the Materials Project or the Crystallography Open Database and relaxing it with the learned potential PET-OMat"}, "ground_state": {"method": "r²SCAN", "program": "our DFT code", "energy_above_hull_meV_per_atom": 0, "magnetic_order": "antiferromagnetic"}, "run_times": {"this_property": ["Our DFT code, r²SCAN single point with density of states (16 atoms, 147 k-points, 980-point k-mesh for the density of states, spin-polarised): 3.5 min on 16 vCPUs (Intel Xeon)."]}}